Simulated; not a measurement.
{"formula": "BaAu6Sn4", "space_group": "P-6", "property": "Bader charges", "method": {"name": "r²SCAN, with Bader's analysis of the density", "program": "our DFT code", "known_error": "In our tests on over 100 crystals, our DFT code's and VASP's mean charges of an element differed by 0.01 e in the median, and by about 0.3 e at most, in perchlorates, where our DFT code's match a calculation with all the electrons."}, "notes": ["Sites are numbered by element in the order of the structure's list, and are given only where an element's atoms differ by 0.05 e or more.", "A Bader charge is not an oxidation state: in a salt it's usually smaller, and in an alloy it also counts how the atoms share the space.", "Our own script averages the atoms' charges, and gives any maximum of the density on a bond between two like atoms of a non-metal or metalloid to those atoms.", "Electrons between the atoms, as in an electride, count as an atom's unless the density has a maximum there.", "The values leave out spin–orbit coupling."], "values": {"mean_charges_e": {"Ba": 1.38, "Au": -0.65, "Sn": 0.64}, "charges_of_unlike_sites_e": {"Au1": -0.53, "Au2": -0.78}, "mean_basin_volumes_Å3": {"Ba": 26.8, "Au": 25.0, "Sn": 22.0}}, "structure": {"cell": {"a": 8.052, "c": 4.711}, "sites": [["Ba", "1a", 0, 0, 0], ["Au", "3j", 0.5316, 0.0898, 0], ["Au", "3k", 0.0671, 0.3552, 0.5], ["Sn", "1c", "1/3", "2/3", 0], ["Sn", "3k", 0.3753, 0.3113, 0.5]], "relaxed_in": "r²SCAN", "starting_structure": "a calculated one from the Alexandria database"}, "ground_state": {"method": "r²SCAN", "program": "our DFT code", "energy_above_hull_meV_per_atom": 41, "magnetic_order": "none"}, "run_times": {"this_property": ["Our DFT code, r²SCAN single point with Bader charges (11 atoms, 490 k-points): 58 s on 4 vCPUs (AMD EPYC)."]}}